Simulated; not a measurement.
{"formula": "Co3O4", "space_group": "Fd-3m", "property": "the electronic and static permittivities, Born charges and optical vibrations at Γ", "method": {"name": "the dielectric response, starting from the crystal as relaxed in r²SCANh", "program": "our DFT code", "run_in": "r²SCAN, with HSE06's ε∞", "as_run": ["A magnet's response isn't set up here in r²SCANh, so the crystal was relaxed again in r²SCAN. Its cell is then 0.2% larger, and its gap on the k-mesh is 1.30 eV."], "in_general": "Perturbation theory gives the electronic permittivity and, except in most magnets, the Born charges. Where it can't take the ground state's functional, another stands in. Harmonic vibrations give the ions' part. Against measurements, r²SCAN's electronic permittivity was typically 5% off (HSE06's 2%), at worst 31% high or 66% low, and the top frequency 3%. Across 120 crystals, r²SCAN's static permittivity was typically 4% off below 20, and 21% above. Our DFT code gives the electrons' response and force constants. A repeat uses VASP. Our own scripts take slopes where runs give only forces or Berry phases, impose symmetry and sum rules, find the modes, and apply Gonze and Lee's formulas.", "caveats": ["Our DFT code calculated the vibrations at Γ and the Born charges in r²SCAN, from the forces and the Berry phases with atoms moved, for the relaxed crystal, in its magnetic order and averaged over that order's domains. Perturbation theory here doesn't take that functional with spin, so the electronic permittivity is HSE06's, on the same structure. In our tests HSE06's electronic permittivity was 5% below the measured one in MnO, and 7 to 25% below PBEsol+U's in four oxides."]}, "notes": ["A magnet's response isn't set up here in r²SCANh, so the crystal was relaxed again in r²SCAN. Its cell is then 0.2% larger, and its gap on the k-mesh is 1.30 eV.", "Our DFT code calculated the vibrations at Γ and the Born charges in r²SCAN, from the forces and the Berry phases with atoms moved, for the relaxed crystal, in its magnetic order and averaged over that order's domains. Perturbation theory here doesn't take that functional with spin, so the electronic permittivity is HSE06's, on the same structure. In our tests HSE06's electronic permittivity was 5% below the measured one in MnO, and 7 to 25% below PBEsol+U's in four oxides."], "structure": {"origin_choice": 2, "cell": {"a": 8.04}, "sites": [["Co", "8a", 0.125, 0.125, 0.125], ["Co", "16d", 0.5, 0.5, 0.5], ["O", "32e", 0.2638, 0.2638, 0.2638]], "relaxed_in": "r²SCANh", "starting_structure": "a measured one from the Crystallography Open Database"}, "values": {"electronic_permittivity": "5.93 (in HSE06, on the structure from r²SCAN)", "static_permittivity": 9.4, "refractive_index": "2.435 (in HSE06, on the structure from r²SCAN)", "birefringence": "0 (in HSE06, on the structure from r²SCAN)", "lowest_optical_vibration_at_Γ_in_cm⁻¹": "198 (in r²SCAN)", "highest_vibration_at_Γ_without_the_longitudinal_shift_in_cm⁻¹": "686 (in r²SCAN)", "highest_vibration_at_Γ_with_the_longitudinal_shift_in_cm⁻¹": 710}, "notes_on_the_results": {"notes": ["Electronic permittivity ε∞, with the ions held: 5.93. Well below the gap and above the vibrations, the mean gives a refractive index of 2.435.", "Born charges in e, as means over directions: Co1 +2.41, Co2 +2.53 (principal values +1.98, +1.98 and +3.63), O −1.87.", "Static permittivity, with the ions free and the cell held: 9.37. Of the 3.44 that the ions add to the mean, 2.18 comes from the vibration at 565 cm⁻¹ (kinetic energy 69% O and 31% Co), 0.76 from that at 224 cm⁻¹ (88% Co and 12% O) and 0.38 from that at 653 cm⁻¹ (86% O and 14% Co). The polar vibrations' mean frequency, weighted by what each adds and taken over inverse squares, is 381 cm⁻¹.", "Optical vibrations at Γ, without the longitudinal shift, in cm⁻¹: 198 (×3), 224* (×3), 241 (×3), 366 (×2), 394* (×3), 459 (×3), 477, 490 (×2), 524 (×3), 527 (×3), 530 (×2), 565* (×3), 617 (×3), 653* (×3), 677, 686. Those marked * are infrared-active. The lowest one's kinetic energy is 92% Co, and the highest one's 100% O. With the field that a long polar wave brings, the highest frequency in any direction is 710 cm⁻¹, and that vibration's kinetic energy is 75% O and 25% Co.", "For comparison, the crystal was relaxed again and calculated wholly in PBEsol, with a U of 3.32 eV on Co. Its volume there is the same. That gives a mean electronic permittivity of 8.13 and a static one of 11.1, with the lowest vibration at 197 cm⁻¹."]}, "run_times": {"this_calculation": ["Our DFT code, r²SCAN relaxation (28 atoms, 32 k-points, spin-polarised, 5 steps): 39 s on 16 vCPUs (AMD EPYC).", "Our DFT code, r²SCAN single point (28 atoms, 196 k-points, spin-polarised): 52 s on 16 vCPUs (Intel Xeon).", "Our DFT code, r²SCAN single point with band energies, 3 runs (28 atoms, 196 k-points, spin-polarised): from 33 s (bands at 48 k-points) to 67 s (bands at 29 k-points) on 16 vCPUs, summing to 2.2 min.", "Our DFT code, r²SCAN finite-difference Γ-point phonons with their ground state (28 atoms, 108 k-points, spin-polarised): 44 min on 16 vCPUs (Intel Xeon).", "Our DFT code, r²SCAN single point with Berry-phase polarisation, 12 runs (28 atoms, 7×7×7 k-mesh, spin-polarised): 5.3 to 20 min each on 16 vCPUs, summing to 2.0 h.", "Our DFT code, HSE06 single point (28 atoms, 32 k-points, spin-polarised): 5.1 min on 16 vCPUs (Intel Xeon).", "Our DFT code, HSE06 DFPT permittivity and Born charges with their ground state (28 atoms, 32 k-points, spin-polarised): 14 min on 32 vCPUs (AMD EPYC).", "Our DFT code, PBEsol+U single point, 2 runs (28 atoms, 32 k-points, spin-polarised): 16 to 19 s each on 4 vCPUs (AMD EPYC).", "Our DFT code, PBEsol+U single point (28 atoms, 196 k-points, spin-polarised): 41 s on 16 vCPUs (Intel Xeon).", "Our DFT code, PBEsol+U search for the lowest filling of the orbitals (28 atoms, 16 k-points, spin-polarised, light settings): 52 s on 4 vCPUs (AMD EPYC).", "Our DFT code, PBEsol+U relaxation (28 atoms, 32 k-points, spin-polarised, 4 steps): 53 s on 16 vCPUs (AMD EPYC).", "Our DFT code, PBEsol+U single point with band energies, 3 runs (28 atoms, 196 k-points, spin-polarised): from 19 s (bands at 19 k-points) to 46 s (bands at 35 k-points) on 16 vCPUs, summing to 92 s.", "Our DFT code, PBEsol+U DFPT Γ-point phonons, permittivity and Born charges with their ground state (28 atoms, 64 k-points, 128-point k-mesh for the field's response in a reduced basis, spin-polarised): 48 min on 16 vCPUs (Intel Xeon).", "Together these used 68 vCPU-hours."]}}